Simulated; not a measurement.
{"film": "amorphous Ga–Zn oxide (Ga:Zn = 1:1)", "defect": "one added H", "method": "Plane-wave PAW DFT in VASP 6.6.1, with the potentials In_d, Ga_d_GW, Zn, O and H, at 450 eV, in a periodic amorphous cell of about 72 metal atoms, made self-consistent at the one k-point (¼, ¼, ¼). Each run begins with a rough one in PBEsol, which in a charged cell gives a BRMIX warning, as it starts from neutral atoms. Every run is a single point at a structure that r²SCAN relaxed in our DFT code, in a cell that a learned potential had quenched. A defect's structure is a minimum from a search about one site. It needn't be the lowest there, nor its charge the stable one. The cell has one defect for about 100 O, and a uniform background cancels any charge. Its O are matched to the perfect film's by the least movement, which also names any vacant site, and a distance from the defect is from the nearest of that site and its H. r²SCAN and LAK are meta-GGAs, and HSE06 is a screened hybrid. A quadrupole coupling, as NMR sees it, is C_Q = eQV_zz/h, where V_zz is the largest principal value in size of the electric field gradient at the nucleus, with the atoms at rest and no spin. η is that tensor's asymmetry, from 0 to 1, and near 1 the sign of C_Q means little. Q is 2.85783 for ²H, −25.58 for ¹⁷O, 772 for ¹¹⁵In, 107 for ⁷¹Ga and 122 for ⁶⁷Zn, in mb (Pyykkö, Mol. Phys. 116, 1328, 2018), the last good to 8%. The cores are frozen, so their polarisation is left out. The atoms described are any H, any hydroxyl's O, the nearest metal to any H on metal and, where electrons are trapped, the nearby metal or pair of metals whose spheres gain most s electrons in r²SCAN. Beside an H, those must also match the metals that hold the electrons in our DFT code. If that leaves no O or no metal, the most changed one is added, which is that within 4 Å whose 1s level the defect moves most, up or down. In, Ga and Zn count as bonded to O within 2.65, 2.35 and 2.5 Å, and to H within 2.45, 2.2 and 2.25, and H to O within 1.3.", "film's_making": "The film is modelled by 8 cubic, periodic and stoichiometric cells of 162 atoms, with no surface and no hydrogen of their own. A learned potential cooled each from a melt, at 10 K/ps from 1,900 to 700 K, at no pressure. r²SCAN relaxed the cells to zero pressure, though a cube keeps a shear stress of about 1 GPa, and aged them: it put a vacancy (neutral, and +2) or a proton at each O, or a hydride beside each metal atom, relaxed, undid that and relaxed again, and kept any form that was over 0.04 eV lower with no O–O or metal–metal bond. A wider search can still find lower ones. A sputtered or ALD film isn't made so, and its structure may differ.", "known_errors": "Against PySCF's r²SCAN with all electrons in 11 small molecules, the gradients at In, Ga and Zn were on average 10 to 12% too small with the usual potentials, and 2 to 4% with semicore ones, which free the next s and p shells. With either they were about 4% too small at O, and 3% too large at H. In four cells of amorphous InGaZnO₄, semicore potentials raised In's by 10%, Ga's by 9% and Zn's by 4%. No value here is corrected for that. In five defects' cells with the usual potentials, a cutoff of 600 eV or four k-points moved an element's in r²SCAN by under 1% on average. No larger cell was tried, and no second code has repeated a film.", "lab_check": "Against seven measured couplings of Zn, Ga and O in crystalline oxides and hydroxides, r²SCAN's median miss was 20%, which misses our bar of 15%, LAK's 20% and HSE06's 18%. r²SCAN's were 20 to 26% too small at three Ga, 43% at the one Zn, and up to 17% too large at three O. With semicore potentials, which we tried afterwards, its median miss was 18%. We found none at In or H, or in a film.", "series": "Quadrupole couplings: added H atoms in amorphous Ga–Zn oxide (Ga:Zn = 1:1)", "cell": {"name": "cell 8, site 138", "atoms_with_no_defect": "Ga36 Zn36 O90", "side_Å": 12.65, "film's_density_g/cm³": 5.17}, "charge": "−1", "hydrogen_is": "a hydroxyl", "atoms_within_4_Å_of_the_defect_or_described_below,_by_their_numbers_in_this_cell,_xyz_in_Å": "H 162: 0.00 0.00 0.00; O 158: 0.47 0.54 0.69; O 120: -1.10 -0.86 -0.87; Zn 68: -1.04 0.43 1.98; Zn 69: 2.21 1.01 -0.53; Zn 54: 0.22 2.53 0.58; Zn 45: 0.27 -1.54 -2.13; Ga 0: -2.26 0.40 -1.55; O 118: 2.32 -0.92 -1.37; O 82: 1.39 -2.02 1.46; Zn 63: -1.92 -2.08 0.45; Ga 24: 0.59 2.15 -2.08; O 138: -1.39 1.92 -2.11; O 103: -2.15 -1.11 2.09; Ga 13: 2.33 -2.34 -0.08; O 133: -1.71 2.30 1.73; O 121: 0.86 -3.12 -1.32; O 126: 0.25 0.38 3.47; Zn 52: 1.73 -0.90 3.04; O 87: -3.60 0.65 -0.27; O 105: 1.55 2.78 1.93; O 94: -0.96 -3.74 0.64; Ga 19: 0.30 -3.43 1.98", "about_this_form": ["Its H is bonded as at charge +1, and metals nearby trap the two further electrons. Except in Ga-rich films with no In, such forms nearly always lie over their site's form at +1 in HSE06, even with the Fermi level at the conduction edge."], "nuclei": [{"nucleus": "²H of atom 162", "is": "a hydroxyl's H", "neighbours_(and_how_many_O_each_metal_has)": "nearest O at 0.992 and 1.64 Å; its O has Zn at 1.99 Å (4 O), Zn at 2.01 Å (4 O), Zn at 2.18 Å (3 O)", "C_Q_MHz": {"r²SCAN": 0.209, "LAK": 0.207, "HSE06": 0.21}, "η": {"r²SCAN": 0.07, "LAK": 0.07, "HSE06": 0.07}}, {"nucleus": "¹⁷O of atom 158", "is": "a hydroxyl's O", "neighbours_(and_how_many_O_each_metal_has)": "Zn at 1.99 Å (4 O), Zn at 2.01 Å (4 O), Zn at 2.18 Å (3 O); H at 0.992 Å", "from_the_defect_Å": 0.99, "in_the_perfect_film": "Ga at 1.81 Å (4 O), Zn at 1.85 Å (4 O), Zn at 1.91 Å (4 O)", "moved_from_there_Å": 1.89, "in_the_perfect_film_in_r²SCAN": {"C_Q_MHz": 4.88, "η": 0.28}, "C_Q_MHz": {"r²SCAN": 4.3, "LAK": -4.47, "HSE06": 4.42}, "η": {"r²SCAN": 0.94, "LAK": 0.95, "HSE06": 0.93}}, {"nucleus": "⁷¹Ga of atom 24", "is": "a metal with a share of the trapped electrons", "neighbours": "O at 1.83, 1.99 and 1.99 Å; nearest metal Zn at 2.52 Å", "from_the_defect_Å": 3.05, "in_the_perfect_film": "O at 1.81, 1.82, 1.88 and 1.93 Å; nearest metal Zn at 3.07 Å", "moved_from_there_Å": 0.34, "s_electrons_gained_in_r²SCAN": 0.13, "in_the_perfect_film_in_r²SCAN": {"C_Q_MHz": 12.6, "η": 0.94}, "C_Q_MHz": {"r²SCAN": -26.0, "LAK": -27.2, "HSE06": -27.7}, "η": {"r²SCAN": 0.38, "LAK": 0.38, "HSE06": 0.37}}], "other_atoms_within_4_Å": {"columns": "the atom (and its neighbours), its distance from the defect in Å, C_Q in MHz in the perfect film in r²SCAN, the same here in r²SCAN, LAK and HSE06, and η here in r²SCAN", "rows": ["O 120 (GaZn2) 1.64 5.49 3.48 3.32 3.57 0.28", "Zn 68 (4 O) 2.28 22.1 -18.0 -18.1 -18.6 0.83", "Zn 69 (3 O, was 4 O) 2.49 41.2 -24.0 -24.8 -25.5 0.66", "Zn 54 (4 O) 2.61 25.4 26.8 26.8 27.0 0.92", "Zn 45 (4 O) 2.64 25.9 30.7 31.1 31.2 0.85", "Ga 0 (4 O) 2.77 10.1 -8.3 -8.3 -8.9 0.93", "O 118 (Ga2Zn2) 2.85 2.90 3.27 3.13 3.35 0.61", "O 82 (Ga2Zn) 2.85 5.12 5.87 5.53 6.07 0.27", "Zn 63 (4 O) 2.87 24.9 9.9 10.0 10.3 0.74", "O 138 (Ga2Zn) 3.17 5.69 5.70 5.29 5.87 0.47", "O 103 (GaZn2) 3.20 4.10 4.05 3.77 4.19 0.54", "Ga 13 (5 O) 3.31 9.5 10.5 10.8 10.9 0.42", "O 133 (GaZn3) 3.35 4.40 4.75 4.41 4.94 0.72", "O 121 (Ga2Zn2) 3.50 3.72 3.44 3.27 3.54 0.50", "O 126 (GaZn3) 3.50 -2.87 1.14 1.04 1.24 0.50", "Zn 52 (4 O) 3.61 21.5 20.3 20.5 20.5 0.24", "O 87 (Ga2Zn) 3.67 5.64 5.46 5.09 5.63 0.52", "O 105 (GaZn2) 3.72 4.41 4.47 4.12 4.67 0.22", "O 94 (Ga2Zn2) 3.91 4.67 3.74 3.61 3.80 0.67", "Ga 19 (4 O) 3.97 9.2 -8.4 -8.3 -8.6 0.52"]}, "run_times": ["r²SCAN ground state, with core levels and field gradients, in VASP, 2 runs (162 to 163 atoms): 551 to 699 s each on 16 vCPUs (AMD EPYC).", "LAK ground state, with core levels and field gradients, in VASP (163 atoms): 806 s on 16 vCPUs (AMD EPYC).", "HSE06 ground state, with core levels and field gradients, in VASP (163 atoms): 2,808 s on 16 vCPUs (Intel Xeon)."]}